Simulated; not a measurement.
{"formula": "Ag2SnTeSe2", "space_group": "Cmc2_1", "property": "electric field gradients and quadrupole couplings", "method": {"name": "r²SCAN+rVV10", "program": "dft", "known_error": "In our tests on 74 crystals, 83 quadrupole couplings of various elements lay typically 10% from the measured ones, and within 25% four times in five, though small ones can be far off."}, "notes": ["The gradients are for atoms at rest. Vzz is the tensor's principal value of largest size.", "Spin–orbit coupling is left out, which can move the gradients at and beside Sn and Te. In our tests it moved some heavy elements' by next to nothing, and Bi's in Bi₂Se₃ by over half.", "The remaining notes are on the crystal's structure and ground state.", "The ground state's two gaps alone don't show whether spin–orbit coupling has inverted the bands.", "r²SCAN+rVV10 puts Cu's and Ag's filled d levels too high, so such a compound's gap is typically 0.6 to 1.1 eV too narrow, and can close."], "structure": {"cell": {"a": 12.779, "b": 7.556, "c": 7.248}, "sites": [["Ag", "8b", 0.1723, 0.1536, 0], ["Sn", "4a", 0, 0.3169, 0.453], ["Te", "4a", 0, 0.3264, 0.8441], ["Se", "8b", 0.1683, 0.1681, 0.3607]], "relaxed_in": "r²SCAN+rVV10", "starting_structure": "a calculated one from the Alexandria database"}, "values": {"sites": {"Ag": {"Vzz_1e21_V_per_m2": 5.34, "asymmetry": 0.24, "Vzz_axis": "towards a neighbouring Te"}, "Sn": {"Vzz_1e21_V_per_m2": -9.89, "asymmetry": 0.79}, "Te": {"Vzz_1e21_V_per_m2": -44.1, "asymmetry": 0.5}, "Se": {"Vzz_1e21_V_per_m2": 29.0, "asymmetry": 0.08}}}, "ground_state": {"method": "r²SCAN+rVV10", "program": "dft", "energy_above_hull_meV_per_atom": 61, "magnetic_order": "none"}, "notes_on_the_results": {"notes": ["By Löwdin's projections, Ag's d orbitals hold 9.89 electrons, and dxy + dx²−y² − (dxz + dyz)/2 − dz² is +0.01, with z along the axis of Vzz. These counts move charge from anions to cations, so they compare only between sites with like neighbours, and to about 0.03 electron. A positive imbalance makes Vzz more positive, but uneven p orbitals, which aren't counted, often outweigh it."]}, "run_times": {"this_property": ["r²SCAN+rVV10 single point with electric field gradients (12 atoms, 5×5×5 k-mesh): 25 s on 4 vCPUs (AMD EPYC).", "r²SCAN+rVV10 single point (12 atoms, 5×5×5 k-mesh): 37 s on 4 vCPUs (AMD EPYC).", "Together these used 4.1 vCPU-minutes."]}}